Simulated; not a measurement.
{"formula": "ZrTiO4", "space_group": "Cmmm", "property": "relaxed structure and formation energy", "method": {"name": "r²SCAN", "program": "dft", "known_error": "On oxides and halides in our tests, it missed measured formation enthalpies by 0.07 eV per atom and volumes by 1% on average. Its competing phases and elements may have used any of our builds. Put on one zero, their energies agreed within 0.13 meV per atom in nine of ten, but about one magnetic run in fifty ended in another state."}, "notes": ["A learned potential took the relaxation's first steps, and DFT finished it. No distortion of lower symmetry was looked for, except any that an order of spins or orbitals brings, so the crystal may be unstable against one.", "The hull is built from a list of measured and predicted phases of these elements, in the same method. Most of those were relaxed by a learned potential and then loosely by DFT, which in a few left the potential's cell as it was.", "In our tests the cohesive energies of 22 transition metals missed by 0.4 eV per atom on average, and a compound carries its elements' errors in proportion.", "A label such as O1 counts that element's sites, in the structure's order.", "The formation energy is relative to ω-Zr (lower in r²SCAN than its usual form), ω-Ti (lower in r²SCAN than its usual form) and O₂ molecules.", "The gap in r²SCAN is typically 20 to 30% too narrow, by our tests."], "structure": {"cell": {"a": 6.648, "b": 6.724, "c": 3.119}, "sites": [["Zr", "2a", 0, 0, 0], ["Ti", "2c", 0.5, 0, 0.5], ["O", "4h", 0.2059, 0, 0.5], ["O", "4i", 0, 0.3143, 0]], "relaxed_in": "r²SCAN", "before_relaxation": {"source": "a calculated one from the Alexandria database", "space_group": "Cmmm", "cell": {"a": 6.736, "b": 6.803, "c": 3.143}, "sites": [["Zr", "2a", 0, 0, 0], ["Ti", "2c", 0.5, 0, 0.5], ["O", "4h", 0.2065, 0, 0.5], ["O", "4i", 0, 0.3148, 0]]}}, "values": {"formation_energy_eV_per_atom": -3.455, "energy_above_hull_meV_per_atom": 79, "cohesive_energy_eV_per_atom": 7.08, "band_gap_eV": 2.51, "gap_is_direct": false, "least_direct_gap_eV": 2.66, "density_g_per_cm3": 4.84, "volume_Å3_per_atom": 11.62, "magnetic_order": "none", "dimensions_of_bonding": 3, "is_polar": false, "nearest_neighbours_Å": {"Ti–O": 1.96, "Zr–O": 2.08}, "neighbours": {"Zr": "6 O (4 at 2.08 and 2 at 2.11 Å) [ZrO₆ octahedron, angles 83 to 97°]", "Ti": "6 O (2 at 1.96 and 4 at 2.00 Å) [TiO₆ octahedron, angles 77 to 103°]", "O1": "1 Ti at 1.96 Å and 2 Zr at 2.08 Å", "O2": "2 Ti at 2.00 Å and 1 Zr at 2.11 Å"}, "shortest_distances_of_other_pairs_Å": {"Zr–Zr": 3.12, "Ti–Ti": 3.12, "Zr–Ti": 3.67}, "lowest_mixture_of_other_formulas": [{"formula": "TiO2", "space_group": "I4_1/amd", "share_of_atoms": 0.5, "formation_energy_eV_per_atom": -3.326, "structure_is_from": "the Materials Project"}, {"formula": "ZrO2", "space_group": "P2_1/c", "share_of_atoms": 0.5, "formation_energy_eV_per_atom": -3.742, "structure_is_from": "the Materials Project"}], "energy_above_that_mixture_meV_per_atom": 79}, "measured": ["Measured on ZrTiO4 (alloy, Pbcn): band gap 3.65 eV (diffuse reflectance at room temperature).", "Measured on ZrTiO4 (orthorhombic, Pbcn): density 5.15 g/cm³ (theoretical density from unit cell).", "Measured on ZrTiO4 (orthorhombic, Pbcn): density 5.06 g/cm³.", "Measured on ZrTiO4 (Pbcn): formation enthalpy -2024.1 kJ/mol (298 K)."], "notes_on_the_results": {"notes": ["Through its 6 O, Zr shares edges with 2 Zr, and corners with 8 Ti. Through its 6 O, Ti shares edges with 2 Ti, and corners with 8 Zr.", "Another structure of this formula, one from Alexandria in space group P2/c, lies 74 meV per atom below the crystal. That structure has a formation energy of −3.529 eV per atom and 10.6 Å³ per atom, and is listed with 12 atoms in its primitive cell. On its own mesh of k-points, that structure's gap is 3.5 eV in r²SCAN.", "The TiO₂ in the mixture lies 14 meV per atom below its usual form, which is in space group P4_2/mnm (COD 9001681).", "No moments survive from a start with parallel spins.", "The band gap is indirect, from Γ to the zone-boundary point k = (0, 1, 0). The least direct gap lies at Γ. Here k is in the reciprocal axes of the conventional cell."]}, "run_times": {"relaxation_and_ground_state": ["The learned potential PET-MAD, first guess at the structure, which DFT may not use (6 atoms): 12 s on 4 vCPUs (AMD EPYC).", "r²SCAN single point, 2 runs (6 atoms): 5 s (128 k-points, spin-polarised) and 7 s (512 k-points) on 4 vCPUs (AMD EPYC).", "r²SCAN relaxation (6 atoms, 128 k-points, 4 steps): 7 s on 4 vCPUs (AMD EPYC).", "r²SCAN single point with band energies, 2 runs (6 atoms, 128 k-points): 5 s (bands at 8 k-points) and 9 s (bands at 154 k-points) on 4 vCPUs (AMD EPYC).", "Together these used 3.0 vCPU-minutes."]}}